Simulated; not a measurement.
{"property": "hyperfine couplings of a paramagnetic defect, as ESR and ENDOR would see them", "host": "wurtzite ZnO", "formula": "ZnO", "defect": "Ag on a site of Zn next to a vacancy of O", "symbol": "Ag_Zn–v_O", "charge": 0, "spin_S": "1/2", "method": "Every coupling is calculated by DFT, and not measured, in the plane-wave PAW program VASP 6.6.1 (a patched build), with the tensors as in Szász, Hornos, Marsman and Gali (Phys. Rev. B 88, 075202). Each is under its method's name: the screened hybrid HSE06; DD-PBE0, an unscreened hybrid with a share of 1/ε∞ = 0.229 of exact exchange (with ε∞ from r²SCAN in our DFT code); the meta-GGA r²SCAN; or the GGA PBEsol. With less exact exchange a trapped carrier tends to spread further. The cell has 140 sites, on r²SCAN's lattice from our DFT code, with one mean-value k-point, a cutoff of 400 eV and the PAW files Ag_sv_GW, O and Zn_GW. The starting structure and the spin came from an earlier search over sites, shapes and spins, in r²SCAN and HSE06 in our DFT code. HSE06 relaxed it at that spin, aiming at forces under 0.05 eV/Å. Each method was then made self-consistent at that one structure and spin, from HSE06's orbitals. To show the one k-point's error, which is probably smaller in the hybrids, PBEsol was also run on a 2×2×2 Monkhorst–Pack mesh. The contact term includes VASP's perturbative term for the core's polarisation at Ag and O, which VASP finds with a GGA's potential in every method. It leaves out the frozen core's polarisation at Zn. The calculation is scalar-relativistic, with no spin–orbit coupling, and so has no g shift and no orbital term. It has no vibrations either. Nuclear spins, moments and abundances are from EasySpin's table, after Stone (IAEA INDC(NDS)-0658 and 0650). For Zn the quadrupole moment is from Stone's later table (INDC(NDS)-0833).", "lab_check": "For transition-metal guests' own nuclei, the method missed its check against 28 measured couplings: HSE06's median error in a coupling's size was 39%, with 8 within 30%. DD-PBE0's was 39%, r²SCAN's 51% and PBEsol's 48%. Even the 16 d³ and d⁵ ions of V to Fe, which have little orbital moment, were all too small in size in HSE06, by 30 to 57%. The 5 d⁷ and d⁸ ions of Co, Ni and Cu, whose orbital term is left out, were all too large, by 15 to 216%. For nuclei other than transition-metal guests' own, the method passed its check against 73 measured couplings of 45 centres: HSE06's median error in a coupling's size was 7%, with 65 within 30%. DD-PBE0's was 7%, r²SCAN's 10% and PBEsol's 19%. HSE06's median error in 16 measured quadrupole couplings' sizes was 8%, and 58 of 71 centres had the point group of their source's model. Signs weren't checked, and many of the measured values were read from abstracts or from others' tables. Another 8 measured centres have no finished calculation.", "known_error": "In tests in HSE06 on a few centres, the largest coupling of the atom with the most spin changed by up to 7% in a cell twice as large (5 centres, in SiC, AlN, Si₃N₄ and HfO₂), by up to 3% with a higher cutoff and finer grids (9 centres), and by under 1% when relaxed further (10). In the first two of those tests, weaker couplings changed by up to 11% and 6%. All of those were at the Γ point. For five more centres in smaller cells of InGaZnO₄, In₂O₃ and ZnO, three of them at a mean-value point, the higher cutoff and finer grids changed none by over 4%. In narrower gaps the spin reaches further, and the errors are larger: for Se⁺ in Si, in PBEsol, 512 sites on a mesh changed the nearest Si's coupling by about 20%, and a weaker one by over a factor of two. Each PAW file was tested on a few small radicals or free ions, against all-electron X2C in PySCF in the same functional, with the coupling's operator by our own code. Each isotope below has VASP's error in a for the worst test with s-like spin, and for the worst with pure p or d spin, whose a comes from polarisation alone, where there was such a test. Those errors are percentages of the all-electron HSE06 value, and a positive one lies on the side away from zero. With p or d spin, much of r²SCAN's and PBEsol's difference from HSE06 in a is this error in the core's treatment, so b and the atoms' spins compare the functionals more fairly. The field gradients weren't tested in that way. Quadrupole couplings of B, Zn, Ga, Ge and In may be somewhat off. Searching 61 defects again, with three times the random moves, found a lower state at 7 of their 183 stable charges (4%).", "definitions": "Couplings are for H = S·A·I, with the state's whole spin S, and include the sign of the isotope's magnetic moment. The isotropic part a is the contact term. The axial part b is half of the dipolar principal value of largest size, so an axial tensor has a + 2b along its axis and a − b across it. At g = 2, 28.0 MHz splits a line by 1 mT. Vzz is the electric field gradient's principal value of largest size, and η is |Vxx − Vyy|/|Vzz|. In the methods other than HSE06, b and Vzz are from the principal values whose axes lie nearest to HSE06's. An atom's spin is the net spin, in electrons, of all the space that is nearer to it than to any other atom, so a vacancy's is shared among its neighbours. The parts by angular momentum are those within its PAW sphere, which misses much of a diffuse orbital and can take in some of a neighbour's. Places are in Å from the defect's middle. They and the axes are in the Cartesian frame of the primitive cell below. A small v is a vacancy.", "notes": ["In the search this charge was never the lowest, at any Fermi level in the gap, so it would be seen only out of equilibrium, as after light or irradiation."], "structure_in_HSE06": {"in_words": "One Ag lies 0.63 Å from a 4-fold site of Zn, with 3 O at 2.33 to 2.34 Å and 3 Zn at 2.77 to 2.79 Å. A 4-fold site of O is empty, 1.34 Å from the Ag.", "atoms_as_element_x_y_z_spin": ["Ag -0.55 0.32 0.22 0.19", "Zn 2.19 0.66 0.44 0.14", "Zn 0.52 -2.23 0.44 0.14", "Zn 0.51 -0.30 -2.29 0.13", "O -1.03 2.54 -0.26 0.02", "O -2.72 -0.38 -0.26 0.02", "O -1.04 0.60 2.49 0.02"]}, "spin_on_all_atoms_by_element": {"HSE06": {"Ag": 0.19, "O": 0.37, "Zn": 0.43}, "DD-PBE0": {"Ag": 0.19, "O": 0.38, "Zn": 0.43}, "r²SCAN": {"Ag": 0.17, "O": 0.43, "Zn": 0.4}, "PBEsol": {"Ag": 0.15, "O": 0.46, "Zn": 0.38}, "PBEsol on the mesh": {"Ag": 0.15, "O": 0.46, "Zn": 0.38}}, "isotopes": {"¹⁰⁷Ag": {"I": "1/2", "γ/2π_MHz/T": -1.731, "natural_abundance_percent": 51.839, "tests_on_radicals": {"with pure d spin": {"all_electron_a_in_HSE06_MHz": 108, "VASP's_error_percent": {"HSE06": 2}}, "with s-like spin": {"all_electron_a_in_HSE06_MHz": -1759, "VASP's_error_percent": {"HSE06": 1, "r²SCAN": 1, "PBEsol": 0}}, "VASP's_error_in_b_in_HSE06_percent": 1}}, "⁶⁷Zn": {"I": "5/2", "γ/2π_MHz/T": 2.669, "Q_barn": 0.122, "natural_abundance_percent": 4.1, "tests_on_radicals": {"with s-like spin": {"all_electron_a_in_HSE06_MHz": 577, "VASP's_error_percent": {"HSE06": -2, "r²SCAN": -1, "PBEsol": 0}}, "VASP's_error_in_b_in_HSE06_percent": 3}}, "¹⁷O": {"I": "5/2", "γ/2π_MHz/T": -5.774, "Q_barn": -0.0256, "natural_abundance_percent": 0.038, "tests_on_radicals": {"with s-like spin": {"all_electron_a_in_HSE06_MHz": -275, "VASP's_error_percent": {"HSE06": 3, "r²SCAN": 15, "PBEsol": 6}}, "with pure p spin": {"all_electron_a_in_HSE06_MHz": -58.8, "VASP's_error_percent": {"HSE06": 5, "r²SCAN": 69, "PBEsol": 19}}, "VASP's_error_in_b_in_HSE06_percent": 2}}}, "about_the_shells": "No symmetry was imposed on the runs. The approximate point group has those of the crystal's operations that keep the nearby atoms within 0.07 Å (0.2 Å in a flexible network, if its bonds match), and the main spins and their couplings within 15%, in HSE06 or on a mesh if one was run. Spins and tensors are averaged over it, since the supercell and its k-point often have less symmetry than the defect. Where they split like nuclei by more than that, the group found is too low. A shell is the nuclei of one element that lie about as far from the defect's middle and whose principal values match within about 5% of the largest, by symmetry or by chance. Its values are their mean, and its place, neighbours and axis are those of one of them. Only the defect's own atoms, those with the most spin and the most strongly coupled are given, and none that lies nearly as close to the defect's image in the next cell. The values are for one frozen structure, whose spin can be gathered on fewer atoms than ESR finds. A real centre that hops or tunnels between like distortions shows their average, and one on another of the host's sites may differ.", "approximate_point_group": "Cs", "shells": [{"nucleus": "¹⁰⁷Ag", "count": 1, "role": "the defect's own and the one with the most spin in HSE06", "place_Å": "-0.55 0.32 0.22", "neighbours": "3 O at 2.33 to 2.34 Å", "spin_on_each_atom": {"HSE06": 0.192, "DD-PBE0": 0.19, "r²SCAN": 0.172, "PBEsol": 0.154, "PBEsol on the mesh": 0.154}, "spin_in_its_sphere_in_HSE06": {"s": 0.035, "p": 0.017, "d": -0.026}, "isotropic_a_MHz": {"HSE06": -380, "DD-PBE0": -371, "r²SCAN": -336, "PBEsol": -279, "PBEsol on the mesh": -280}, "core's_part_of_a_in_HSE06_MHz": -2.97, "axial_b_MHz": {"HSE06": -12.1, "DD-PBE0": -12.0, "r²SCAN": -11.4, "PBEsol": -8.91, "PBEsol on the mesh": -8.82}, "principal_values_in_HSE06_MHz": [-404, -368, -367], "axis_of_b_in_HSE06": "0.83 -0.48 -0.30"}, {"nucleus": "⁶⁷Zn", "count": 2, "place_Å": "0.52 -2.23 0.44", "from_the_nearest_atom_with_the_most_spin_Å": 2.77, "neighbours": "3 O at 1.94 to 1.95 Å", "spin_on_each_atom": {"HSE06": 0.139, "DD-PBE0": 0.137, "r²SCAN": 0.123, "PBEsol": 0.106, "PBEsol on the mesh": 0.105}, "spin_in_its_sphere_in_HSE06": {"s": 0.017, "p": 0.029, "d": 0.009}, "isotropic_a_MHz": {"HSE06": 71.3, "DD-PBE0": 70.3, "r²SCAN": 63.6, "PBEsol": 58.1, "PBEsol on the mesh": 57.4}, "axial_b_MHz": {"HSE06": 6.48, "DD-PBE0": 6.48, "r²SCAN": 6.17, "PBEsol": 5.4, "PBEsol on the mesh": 5.34}, "principal_values_in_HSE06_MHz": [84.3, 65.0, 64.6], "axis_of_b_in_HSE06": "-0.03 0.95 -0.30", "quadrupole_coupling_eQVzz/h_MHz": {"HSE06": 28.0, "DD-PBE0": 28.1, "r²SCAN": 27.2, "PBEsol": 27.7, "PBEsol on the mesh": 27.8}, "η_in_HSE06": 0.06}, {"nucleus": "⁶⁷Zn", "count": 1, "place_Å": "0.51 -0.30 -2.29", "from_the_nearest_atom_with_the_most_spin_Å": 2.79, "neighbours": "3 O at 1.93 to 1.94 Å", "spin_on_each_atom": {"HSE06": 0.126, "DD-PBE0": 0.124, "r²SCAN": 0.11, "PBEsol": 0.095, "PBEsol on the mesh": 0.095}, "spin_in_its_sphere_in_HSE06": {"s": 0.012, "p": 0.025, "d": 0.01}, "isotropic_a_MHz": {"HSE06": 48.0, "DD-PBE0": 47.1, "r²SCAN": 41.7, "PBEsol": 38.9, "PBEsol on the mesh": 39.0}, "axial_b_MHz": {"HSE06": 6.01, "DD-PBE0": 6.0, "r²SCAN": 5.71, "PBEsol": 4.97, "PBEsol on the mesh": 4.99}, "principal_values_in_HSE06_MHz": [60.0, 42.2, 41.8], "axis_of_b_in_HSE06": "-0.02 0.01 1.00", "quadrupole_coupling_eQVzz/h_MHz": {"HSE06": 32.0, "DD-PBE0": 32.1, "r²SCAN": 31.2, "PBEsol": 31.5, "PBEsol on the mesh": 31.6}, "η_in_HSE06": 0.06}, {"nucleus": "¹⁷O", "count": 1, "place_Å": "-1.08 0.63 -2.85", "from_the_nearest_atom_with_the_most_spin_Å": 3.13, "neighbours": "4 Zn at 1.93 to 1.99 Å", "spin_on_each_atom": {"HSE06": 0.034, "DD-PBE0": 0.034, "r²SCAN": 0.036, "PBEsol": 0.036, "PBEsol on the mesh": 0.034}, "spin_in_its_sphere_in_HSE06": {"s": 0.002, "p": 0.028}, "isotropic_a_MHz": {"HSE06": -15.7, "DD-PBE0": -15.4, "r²SCAN": -15.0, "PBEsol": -11.0, "PBEsol on the mesh": -11.6}, "core's_part_of_a_in_HSE06_MHz": 4.58, "axial_b_MHz": {"HSE06": -5.62, "DD-PBE0": -5.7, "r²SCAN": -5.97, "PBEsol": -5.71, "PBEsol on the mesh": -5.18}, "principal_values_in_HSE06_MHz": [-27.0, -10.1, -10.1], "axis_of_b_in_HSE06": "0.50 -0.29 0.82", "quadrupole_coupling_eQVzz/h_MHz": {"HSE06": -0.9, "DD-PBE0": -0.9, "r²SCAN": -0.84, "PBEsol": -0.84, "PBEsol on the mesh": -0.83}, "η_in_HSE06": 0.01}, {"nucleus": "¹⁷O", "count": 2, "place_Å": "2.17 0.61 2.39", "from_the_nearest_atom_with_the_most_spin_Å": 3.49, "neighbours": "4 Zn at 1.95 to 1.99 Å", "spin_on_each_atom": {"HSE06": 0.031, "DD-PBE0": 0.032, "r²SCAN": 0.032, "PBEsol": 0.032, "PBEsol on the mesh": 0.03}, "spin_in_its_sphere_in_HSE06": {"s": 0.002, "p": 0.025}, "isotropic_a_MHz": {"HSE06": -16.4, "DD-PBE0": -16.2, "r²SCAN": -15.2, "PBEsol": -12.1, "PBEsol on the mesh": -12.1}, "core's_part_of_a_in_HSE06_MHz": 4.07, "axial_b_MHz": {"HSE06": -5.13, "DD-PBE0": -5.18, "r²SCAN": -5.29, "PBEsol": -4.9, "PBEsol on the mesh": -4.56}, "principal_values_in_HSE06_MHz": [-26.7, -11.3, -11.2], "axis_of_b_in_HSE06": "0.56 0.28 0.78", "quadrupole_coupling_eQVzz/h_MHz": {"HSE06": -0.71, "DD-PBE0": -0.71, "r²SCAN": -0.65, "PBEsol": -0.64, "PBEsol on the mesh": -0.64}, "η_in_HSE06": 0.32}, {"nucleus": "¹⁷O", "count": 2, "place_Å": "2.17 2.48 -0.23", "from_the_nearest_atom_with_the_most_spin_Å": 3.5, "neighbours": "4 Zn at 1.94 to 1.99 Å", "spin_on_each_atom": {"HSE06": 0.028, "DD-PBE0": 0.028, "r²SCAN": 0.029, "PBEsol": 0.028, "PBEsol on the mesh": 0.029}, "spin_in_its_sphere_in_HSE06": {"s": 0.002, "p": 0.022}, "isotropic_a_MHz": {"HSE06": -13.6, "DD-PBE0": -13.4, "r²SCAN": -12.4, "PBEsol": -9.69, "PBEsol on the mesh": -9.73}, "core's_part_of_a_in_HSE06_MHz": 3.59, "axial_b_MHz": {"HSE06": -4.51, "DD-PBE0": -4.56, "r²SCAN": -4.65, "PBEsol": -4.24, "PBEsol on the mesh": -4.48}, "principal_values_in_HSE06_MHz": [-22.6, -9.16, -9.02], "axis_of_b_in_HSE06": "0.53 0.85 -0.03", "quadrupole_coupling_eQVzz/h_MHz": {"HSE06": -0.84, "DD-PBE0": -0.84, "r²SCAN": -0.79, "PBEsol": -0.8, "PBEsol on the mesh": -0.81}, "η_in_HSE06": 0.43}, {"nucleus": "¹⁷O", "count": 2, "place_Å": "0.54 -2.17 -2.81", "from_the_nearest_atom_with_the_most_spin_Å": 4.06, "neighbours": "4 Zn at 1.94 to 2.01 Å", "spin_on_each_atom": {"HSE06": 0.027, "DD-PBE0": 0.027, "r²SCAN": 0.027, "PBEsol": 0.026, "PBEsol on the mesh": 0.027}, "spin_in_its_sphere_in_HSE06": {"s": 0.002, "p": 0.021}, "isotropic_a_MHz": {"HSE06": -13.6, "DD-PBE0": -13.4, "r²SCAN": -12.3, "PBEsol": -9.64, "PBEsol on the mesh": -9.6}, "core's_part_of_a_in_HSE06_MHz": 3.44, "axial_b_MHz": {"HSE06": -4.37, "DD-PBE0": -4.41, "r²SCAN": -4.46, "PBEsol": -3.93, "PBEsol on the mesh": -4.21}, "principal_values_in_HSE06_MHz": [-22.4, -9.27, -9.24], "axis_of_b_in_HSE06": "-0.01 0.54 0.84", "quadrupole_coupling_eQVzz/h_MHz": {"HSE06": -0.81, "DD-PBE0": -0.81, "r²SCAN": -0.76, "PBEsol": -0.74, "PBEsol on the mesh": -0.76}, "η_in_HSE06": 0.11}, {"nucleus": "¹⁷O", "count": 2, "place_Å": "2.13 -3.08 -0.22", "from_the_nearest_atom_with_the_most_spin_Å": 4.35, "neighbours": "4 Zn at 1.94 to 2.00 Å", "spin_on_each_atom": {"HSE06": 0.024, "DD-PBE0": 0.024, "r²SCAN": 0.025, "PBEsol": 0.024, "PBEsol on the mesh": 0.024}, "spin_in_its_sphere_in_HSE06": {"s": 0.001, "p": 0.019}, "isotropic_a_MHz": {"HSE06": -11.1, "DD-PBE0": -10.9, "r²SCAN": -9.95, "PBEsol": -7.59, "PBEsol on the mesh": -7.79}, "core's_part_of_a_in_HSE06_MHz": 3.09, "axial_b_MHz": {"HSE06": -3.95, "DD-PBE0": -4.0, "r²SCAN": -4.16, "PBEsol": -3.77, "PBEsol on the mesh": -3.58}, "principal_values_in_HSE06_MHz": [-19.0, -7.17, -7.13], "axis_of_b_in_HSE06": "-0.48 0.88 -0.02", "quadrupole_coupling_eQVzz/h_MHz": {"HSE06": -0.81, "DD-PBE0": -0.81, "r²SCAN": -0.79, "PBEsol": -0.78, "PBEsol on the mesh": -0.79}, "η_in_HSE06": 0.24}], "agreement_between_methods": {"about": "Each is against HSE06. The overlap is 1 − Σ|s − s′|/Σ(|s| + |s′|) over all atoms, and is 1 where their spins are the same. The counts and the mean are over the shells above that have a principal value of 5 MHz or more in HSE06, and the mean is of the changes' sizes, in the principal value whose axis lies nearest to that of HSE06's largest. DD-PBE0 has nearly HSE06's share of exact exchange in this host, so their agreement is little test.", "DD-PBE0": {"overlap_of_the_atoms'_spins": 0.99, "shells_with_the_same_sign_of_a": "8 of 8", "same_strongest_shell": true, "mean_change_in_the_largest_principal_value_percent": 1}, "r²SCAN": {"overlap_of_the_atoms'_spins": 0.93, "shells_with_the_same_sign_of_a": "8 of 8", "same_strongest_shell": true, "mean_change_in_the_largest_principal_value_percent": 6}, "PBEsol": {"overlap_of_the_atoms'_spins": 0.86, "shells_with_the_same_sign_of_a": "8 of 8", "same_strongest_shell": true, "mean_change_in_the_largest_principal_value_percent": 20}}, "host_crystal": {"space_group": "P6_3mc", "primitive_cell_Å": ["3.2354 0.0000 0.0000", "-1.6177 2.8020 0.0000", "0.0000 0.0000 5.2115"], "supercell_matrix": [[2, 4, -1], [1, -3, -1], [-4, -3, -1]], "nearest_image_Å": 12.4}, "run_times": ["a rough start in PBEsol or PBEsol+U, an HSE06 relaxation, and the couplings in HSE06 and then in the three other methods, and in PBEsol on a mesh, in VASP (139 atoms): 11,335 s on 32 vCPUs (Intel Xeon)."]}